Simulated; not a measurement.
{"formula": "Ba4TiIr3O12", "space_group": "R-3m", "property": "electric field gradients and quadrupole couplings", "method": {"name": "r²SCAN", "program": "dft", "known_error": "These runs use the DFT code's usual PAW data, as the ground state did."}, "notes": ["The gradients are for atoms at rest. Vzz is the tensor's principal value of largest size. A coupling is the size of eQVzz/h, for the isotope's tabulated quadrupole moment Q (Stone, IAEA, INDC(NDS)-0833, 2021). A site's number counts its element's sites in the structure's order.", "Spin–orbit coupling is left out, which can move the gradients at and beside Ir. In our tests it moved some heavy elements' by next to nothing, and Bi's in Bi₂Se₃ by over half.", "The gradients are those of the magnetic state, whose order, uneven filling of the orbitals or slight distortion can give a site a gradient or an asymmetry that the structure's symmetry forbids. Where it makes a site's atoms differ, the largest is given. An NQR line leaves out the hyperfine field of that order, which would split it.", "The remaining notes are on the crystal's structure and ground state.", "Without a U, r²SCAN can turn an insulating oxide or halide with moments into a metal.", "r²SCAN can give a metal moments that are too large, or that the real one lacks, and can choose the wrong order."], "caution": "Some of these results are doubtful; see the notes after them.", "structure": {"cell": {"a": 5.739, "c": 28.5}, "sites": [["Ba", "6c", 0, 0, 0.1261], ["Ba", "6c", 0, 0, 0.2888], ["Ti", "3a", 0, 0, 0], ["Ir", "3b", 0, 0, 0.5], ["Ir", "6c", 0, 0, 0.4113], ["O", "18h", 0.1593, 0.8407, 0.456], ["O", "18h", 0.1641, 0.8359, 0.0392]], "relaxed_in": "r²SCAN", "starting_structure": "a guess, made by putting other elements into another crystal's structure, and relaxing or resizing it with learned potentials"}, "values": {"sites": {"Ba1": {"Vzz_1e21_V_per_m2": 5.69, "asymmetry": 0.0, "isotope": "137Ba", "quadrupole_coupling_size_MHz": 32.5, "highest_NQR_line_MHz": 16.2}, "Ba2": {"Vzz_1e21_V_per_m2": 2.41, "asymmetry": 0.0, "isotope": "137Ba", "quadrupole_coupling_size_MHz": 13.7, "highest_NQR_line_MHz": 6.87}, "Ti": {"Vzz_1e21_V_per_m2": 1.22, "asymmetry": 0.0, "isotope": "49Ti", "quadrupole_coupling_size_MHz": 7.31, "highest_NQR_line_MHz": 1.57}, "Ir1": {"Vzz_1e21_V_per_m2": 33.0, "asymmetry": 0.0, "Vzz_axis": "along c", "isotope": "191Ir", "quadrupole_coupling_size_MHz": 651, "highest_NQR_line_MHz": 325}, "Ir2": {"Vzz_1e21_V_per_m2": 19.2, "asymmetry": 0.0, "Vzz_axis": "along c", "isotope": "191Ir", "quadrupole_coupling_size_MHz": 378, "highest_NQR_line_MHz": 189}, "O1": {"Vzz_1e21_V_per_m2": -10.7, "asymmetry": 0.12, "isotope": "17O", "quadrupole_coupling_size_MHz": 6.65, "highest_NQR_line_MHz": 1.99}, "O2": {"Vzz_1e21_V_per_m2": 8.93, "asymmetry": 0.09, "isotope": "17O", "quadrupole_coupling_size_MHz": 5.53, "highest_NQR_line_MHz": 1.66}}}, "ground_state": {"method": "r²SCAN", "program": "dft", "energy_above_hull_meV_per_atom": 0, "magnetic_order": "ferromagnetic", "kind_of_order_is_decided_in_this_method": false}, "notes_on_the_results": {"notes": ["By Löwdin's projections in the DFT code, Ir1's d orbitals hold 7.08 electrons, and dxy + dx²−y² − (dxz + dyz)/2 − dz² is +0.51, with z along the axis of Vzz; Ir2's d orbitals hold 7.06 electrons, and dxy + dx²−y² − (dxz + dyz)/2 − dz² is +0.23, with z along the axis of Vzz. These counts move charge from anions to cations, so they compare only between sites with like neighbours, and to about 0.03 electron. A positive imbalance makes Vzz more positive, but uneven p orbitals, which aren't counted, often outweigh it.", "The gradient at Ir1 and Ir2 is less sure than the known error says.", "At Ba1, Ba2, Ti, O1 and O2, a coarser mesh of k-points may change the gradient by up to a quarter, or by 0.04 × 10²¹ V/m² where it is small.", "The remaining notes are on the crystal's structure and ground state.", "The ground state's Fermi level lies about 0.8 eV below a gap of about 1.5 eV, with 3 holes between them for every 20 atoms.", "Spin–orbit coupling takes the ground state's density of states at the Fermi level from 0.33 to 0.40 per eV per atom."]}, "run_times": {"this_property": ["r²SCAN single point with electric field gradients (20 atoms, 864 k-points, spin-polarised): 2.0 min on 16 vCPUs (Intel Xeon).", "r²SCAN single point with electric field gradients on a coarser k-mesh as a check (20 atoms, 392 k-points, spin-polarised): 76 s on 4 vCPUs (Intel Xeon).", "r²SCAN single point (20 atoms, 392 k-points, spin-polarised): 43 s on 16 vCPUs (AMD EPYC).", "Together these used 49 vCPU-minutes."]}}